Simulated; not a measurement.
{"formula": "NdBi2O4I", "space_group": "P4/mmm", "property": "point defect", "of": {"defect": "Co on Nd's site"}, "method": {"name": "HSE06 supercell at one k-point, with the atoms held where r²SCAN left them after a search in PBEsol, and corrected for its size", "program": "VASP 6.6.1, with our DFT code for the band gap and the permittivities, and pydefect 0.10.1 for the correction", "known_error": "Twelve levels of V to Ni in five semiconductors, none an oxide or halide, lay 0.2 eV too near the valence band on average and up to 0.75."}, "notes": ["Charges from +2 to −2 were calculated, in a supercell of 64 atoms whose images lie 11.3 Å apart. There, at one mean-value k-point, away from Γ, VASP relaxed 30 defect structures with PBEsol, and then, with r²SCAN, the best at each charge that the defect held. A relaxation stops, often at its first step in the second functional, once it is predicted to gain under 4 meV more in the first or 8 meV in the second, and that gain is counted. One that runs out of steps may have up to 50 meV left. The size correction (after Kumagai and Oba) uses a static permittivity of 17 to 37 by axis.", "Where Co has a partly filled d or f shell, its levels are less sure, since its structures and spins come from semilocal functionals, and a hybrid too can misplace such a shell.", "An electron that might trap itself beside it wasn't sought. Only the nearest neighbours are listed, so longer bonds may be left out.", "The remaining notes are on the crystal's structure and ground state.", "Nd is calculated as trivalent, with its 4f electrons held in the core, so their moment and levels are left out. Its PAW file is pslibrary's, regenerated with an added f projector that was set by agreement with VASP.", "The gap in r²SCAN is typically 20 to 30% too narrow, by our tests.", "With spin–orbit coupling a gap in r²SCAN is usually too narrow, so it needn't be nearer the real one than the gap without.", "The ground state's values with spin–orbit coupling are our DFT code's without it, plus the changes that VASP finds in r²SCAN, since our DFT code can't add it with our PAW files that hold 4f electrons in the core."], "caution": "Some of these results are doubtful; see the notes after them.", "structure": {"cell": {"a": 3.978, "c": 9.744}, "sites": [["Nd", "1a", 0, 0, 0], ["Bi", "2h", 0.5, 0.5, 0.2587], ["O", "4i", 0, 0.5, 0.1499], ["I", "1b", 0, 0, 0.5]], "relaxed_in": "r²SCAN", "starting_structure": "a measured one from the Crystallography Open Database"}, "values": {"host_band_gap_eV": 2.04, "stable_charges": [0, -1], "transition_levels": [{"charges": "0/-1", "above_valence_band_eV": 0.33, "below_conduction_band_eV": 1.72}]}, "ground_state": {"method": "r²SCAN", "program": "our DFT code", "energy_above_hull_meV_per_atom": 0, "magnetic_order_without_4f_moments": "none"}, "notes_on_the_results": {"notes": ["VASP then ran HSE06 on four of the defect's structures and on the perfect cell, with the atoms held. Those are the states that were stable in r²SCAN or might become so, with any other spin that lay lowest in PBEsol but that neither of the two could hold, and the hybrid hasn't tested any other charge. The valence-band top is the perfect cell's highest level, moved by r²SCAN's step from its k-point to the true top, and the gap of 2.0 eV is HSE06's by our DFT code. These values leave out spin–orbit coupling, which narrows the ground state's gap by 0.34 eV. The 4f electrons of Nd are held in the core, so any band edge, level or trapping that they would bring is left out.", "As the Fermi level rises through the gap, the defect's charge goes from 0 to −1. (0/−1) lies 0.33 eV above the valence-band top and 1.72 eV below the conduction-band bottom. No positive state was found to be stable in the gap.", "Counting from the valence-band top, the study from r²SCAN's energies, in the same gap, has (+1/0) at 0.52 eV; (0/−1) at 0.78 eV.", "At a charge of 0, with four unpaired electrons and 80% of the atoms' spin on one Co, it has 4 O at 1.92 Å, where Nd had 8 O at 2.47 Å (of which 4 O are now 3.29 Å away), and lies 1.0 Å off the site. At a charge of −1, with three unpaired electrons and 93% of the atoms' spin on one Co, it has 4 O at 2.03 Å, where Nd had 8 O at 2.47 Å (of which 4 O are now 3.06 Å away), and lies 0.8 Å off the site.", "In HSE06 some of the charge is in a band at a charge of +2 and +1, so those are left out.", "These further numbers aren't settled. A state at a charge of +1 isn't counted, since some of the charge is in a band. If it is counted, then by HSE06's own states, at +2, +1, 0 and −1, (+1/−1) lies 0.38 eV above the valence-band top. The energy of so spread a hole depends on the cell. At its one k-point, the perfect crystal's highest filled level lies 0.09 eV below the valence-band top, and the hole gains up to 0.11 eV by exchange with itself.", "The remaining notes are on the crystal's structure and ground state.", "The ground state's band edges weren't searched for again with spin–orbit coupling, so its gap with that may be too wide."]}, "run_times": {"this_property": ["Our DFT code, r²SCAN single point, 2 runs (8 atoms): 6 s (64 k-points) and 10 s (256 k-points) on 4 vCPUs (Intel Xeon).", "Our DFT code, HSE06 single point with band energies (8 atoms, 64 k-points, bands at 1 k-point): 30 s on 16 vCPUs (Intel Xeon).", "Our DFT code, r²SCAN single point with band energies (8 atoms, 150 k-points, bands at 4 k-points): 7 s on 4 vCPUs (Intel Xeon).", "Our DFT code, r²SCAN DFPT Γ-point phonons, permittivity and Born charges with their ground state (8 atoms, 100 k-points, 400-point k-mesh for the field's response in a reduced basis, 864-point k-mesh for the sum of the electric susceptibility): 2.0 min on 16 vCPUs (AMD EPYC).", "pydefect, finite-size charge corrections, 33 runs: 2 to 3 s each on 4 vCPUs, summing to 76 s.", "Its runs, timed or not, include those on the perfect crystal, and the semilocal search for the defect's structures."]}}